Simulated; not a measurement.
{"formula": "TaSe5", "space_group": "Cmcm", "property": "surface energy and work function", "of": {"face": "(0 2 1)", "termination": "Se, with Se at 0.50 Å and Se at 1.99 Å beneath it as cut"}, "method": {"name": "r²SCAN+rVV10 on a slab", "program": "dft", "known_error": "In our r²SCAN tests, work functions were 0.2 eV too low on average and up to 0.7 (37 faces of 16 crystals), and five elements' mean surface energies within 21% of measurement; compounds' are untested."}, "notes": ["The surface stress is rough: in our test on one face of a metal, it went from 0.8 to 1.9 N/m with the mesh and the thickness.", "Layers, chains or molecules can stay where the learned potential left them, with forces under the limit, so the outer atoms' moves are unsure.", "The cut isn't flat, but goes round some atoms.", "The cut breaks 4.0 Se–Se (2.62 Å) bonds per nm², for the two new faces together.", "The slab is bare and stoichiometric. A learned potential (PET-OMat) chose its cut and starting positions, from which r²SCAN+rVV10 relaxed it. A reconstruction may have been missed, and no other thickness was tried.", "The values leave out spin–orbit coupling."], "caution": "Some of these results are doubtful; see the notes after them.", "values": {"surface_energy_J_per_m2": 0.15, "work_function_eV": 4.7, "tensile_surface_stress_averaged_over_directions_N_per_m": -0.2, "outer_atoms_move_out_from_slab_middle_A": {"Se": 0.21}}, "structure": {"cell": {"a": 3.525, "b": 13.476, "c": 12.545}, "sites": [["Ta", "4c", 0, 0.2001, 0.25], ["Se", "4c", 0, 0.8427, 0.25], ["Se", "8f", 0, 0.2918, 0.063], ["Se", "8f", 0, 0.4215, 0.657]], "relaxed_in": "r²SCAN+rVV10", "starting_structure": "a calculated one from the Alexandria database", "slab": {"atoms": 48, "thickness_A": 11.9, "surface_cell": {"a": 7.05, "b": 14.35, "gamma": 82.9}}}, "ground_state": {"method": "r²SCAN+rVV10", "program": "dft", "energy_above_hull_meV_per_atom": 74, "magnetic_order": "none"}, "notes_on_the_results": {"notes": ["Relaxing moves Se atoms by up to 1.4 Å, so the values are of a face that has rearranged, and may no longer end as it was cut."]}, "run_times": {"this_property": ["The learned potential PET-OMat, first guess at the structure, which DFT may not use (12 atoms): 8 s on 4 vCPUs (Intel Xeon).", "The learned potential PET-OMat, screening and relaxations of candidate slabs, 3 runs (at most 112 atoms): from 97 s (1 face) to 6.8 min (14 faces) on 16 vCPUs, summing to 12 min.", "r²SCAN+rVV10 relaxation in a fixed cell (24 atoms, 33 k-points, cell with vacuum, 6 steps): 75 s on 4 vCPUs (Intel Xeon 6975P-C).", "r²SCAN+rVV10 relaxation in a fixed cell (48 atoms, 18 k-points, cell with vacuum, 9 steps): 9 s on one H100 GPU.", "r²SCAN+rVV10 relaxation in a fixed cell, 2 runs (cell with vacuum): 7.4 min (48 atoms, 22 k-points, 9 steps) and 32 min (96 atoms, 12 k-points, 18 steps) on 16 vCPUs (Intel Xeon).", "r²SCAN+rVV10 single point, 2 runs: 79 s (12 atoms, 800 k-points) and 2.2 min (24 atoms, 80 k-points, cell with vacuum) on 4 vCPUs (Intel Xeon).", "r²SCAN+rVV10 single point (48 atoms, 32 k-points, cell with vacuum): 5 s on one H100 GPU.", "r²SCAN+rVV10 single point, 5 runs: from 56 s (12 atoms, 960 k-points) to 9.0 min (96 atoms, 24 k-points, cell with vacuum) on 16 vCPUs, summing to 23 min.", "r²SCAN+rVV10 single point with band energies (48 atoms, 32 k-points, bands at 17 k-points, cell with vacuum): 3.3 min on 16 vCPUs (Intel Xeon).", "Together these used 21 vCPU-hours and 14 s of an H100.", "These runs were for 4 cuts of its faces together."]}}